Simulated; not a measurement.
{"formula": "FrLiPo", "space_group": "P4/nmm", "property": "effective masses", "method": {"name": "r²SCAN+rVV10 without spin–orbit coupling or phonons, as the bare bands' conductivity masses, averaged over each edge's carriers at 300 K", "program": "The DFT code and BoltzTraP2 26.3.1"}, "notes": ["A carrier's mass is the harmonic mean over directions.", "The distance to the next band is the least at one k-point, among the states within 0.1 eV of the edge.", "Spin–orbit coupling on its heavy atoms can change the masses markedly.", "Spin–orbit coupling splits a degenerate valence top, and can make the holes' density-of-states mass lighter.", "The remaining notes are on the crystal's structure and ground state.", "Nearly all the compounds of Fr and Po from which the hull is built are copies of like elements' compounds, so a missing competing phase is likelier than usual.", "Without spin–orbit coupling, the gap in r²SCAN+rVV10 of a compound of Pb, Bi or Po can be far wider than the real one, as it is in PbTe and Bi₂Te₃.", "With spin–orbit coupling a gap in r²SCAN+rVV10 is usually too narrow, so it needn't be nearer the real one than the gap without."], "caution": "Some of these results are doubtful; see the notes after them.", "values": {"electron_mass_mₑ": 0.17, "electron_density_of_states_mass_mₑ": 0.17, "effective_density_of_conduction_states_at_300_K_per_cm3": 1.7e+18, "conduction_bottom_at": "Γ", "distance_to_the_next_conduction_band_eV": 0.6, "hole_mass_mₑ": 0.98, "hole_masses_by_direction_mₑ": {"in the ab plane": 0.72, "along c": 3.3}, "hole_density_of_states_mass_mₑ": 1.8, "effective_density_of_valence_states_at_300_K_per_cm3": 5.9e+19, "valence_top_at": "Z", "distance_to_the_next_valence_band_eV": 0.0}, "structure": {"origin_choice": 2, "cell": {"a": 5.168, "c": 8.56}, "sites": [["Fr", "2c", 0.25, 0.25, 0.3452], ["Li", "2a", 0.75, 0.25, 0], ["Po", "2c", 0.25, 0.25, 0.827]], "relaxed_in": "r²SCAN+rVV10", "starting_structure": "a guess, made by putting other elements into another crystal's structure, with its cell estimated from like compounds, by learned potentials and a fit to DFT's volumes"}, "ground_state": {"method": "r²SCAN+rVV10", "program": "dft", "energy_above_hull_meV_per_atom": 0, "magnetic_order": "none"}, "notes_on_the_results": {"notes": ["Two bands meet at the valence top, to within 5 meV."], "on_the_method": {"known_error": "Spin–orbit coupling takes much of this crystal's gap, so these masses can be far off, which our tests don't cover."}}, "run_times": {"this_property": ["r²SCAN+rVV10 single point with band energies (6 atoms, 75 k-points, bands at 32 k-points): 18 s on 4 vCPUs (Intel Xeon).", "r²SCAN+rVV10 single point with band energies, 5 runs (6 atoms, 75 k-points): from 10 s (bands at 134 k-points) to 27 s (bands at 320 k-points) on 16 vCPUs (Intel Xeon), summing to 84 s.", "BoltzTraP2, band interpolation and Boltzmann transport (6 atoms, 4 bands, 600 irreducible k-points): 14 s on 4 vCPUs (AMD EPYC).", "Together these used 25 vCPU-minutes."]}}